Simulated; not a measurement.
{"formula": "YRu2As2", "space_group": "I4/mmm", "property": "plasma frequency and Fermi velocity", "method": {"name": "r²SCAN", "program": "The DFT code and BoltzTraP2 26.3.1", "known_error": "In our tests on 28 metals, its plasma frequencies missed the measured ones by 13% in the median and were mostly too high, most of all in the magnets Fe and FeSn, at 1.7 and 2.6 times the measured."}, "notes": ["BoltzTraP2 interpolated the bands from 210 irreducible k-points. The sums over the Fermi surface are at 300 K, without spin–orbit coupling. The plasma frequency is Drude's, unscreened. All electrons are taken to have one mean free path λ, which isn't calculated. Correlations that make electrons heavier are left out."], "values": {"plasma_frequency_eV": 4.06, "rms_fermi_velocity_1e5_m_per_s": 4.99, "resistivity_times_mean_free_path_1e-16_ohm_m2": 17.4, "lowest_plasma_frequency_eV": 3.27, "highest_plasma_frequency_eV": 5.29, "resistivity_times_mean_free_path_along_best_axis_1e-16_ohm_m2": 11.2, "resistivity_times_mean_free_path_along_worst_axis_1e-16_ohm_m2": 24.1}, "structure": {"cell": {"a": 4.161, "c": 10.081}, "sites": [["Y", "2a", 0, 0, 0], ["Ru", "4d", 0, 0.5, 0.25], ["As", "4e", 0, 0, 0.372]], "relaxed_in": "r²SCAN", "starting_structure": "a calculated one from the Open Quantum Materials Database"}, "ground_state": {"method": "r²SCAN", "program": "dft", "energy_above_hull_meV_per_atom": 75, "magnetic_order": "none"}, "notes_on_the_results": {"notes": ["The plasma frequency is 3.27 eV in the ab plane and 5.29 along c, with a root mean square of 4.06. On their own k-mesh, these sums have 0.44 states per eV and atom at the Fermi level.", "The resistivity times λ is 24.1 × 10⁻¹⁶ Ω m² in the ab plane and 11.2 along c, with a harmonic mean of 17.4."]}, "run_times": {"this_property": ["r²SCAN single point with band energies, 3 runs (5 atoms, 512 k-points): from 13 s (bands at 89 k-points) to 32 s (bands at 320 k-points) on 4 vCPUs (Intel Xeon), summing to 59 s.", "BoltzTraP2, band interpolation and Boltzmann transport, 2 runs (5 atoms, 3 bands): 8 s (210 irreducible k-points) and 11 s (89 irreducible k-points) on 4 vCPUs (Intel Xeon).", "Together these used 5.2 vCPU-minutes."]}}